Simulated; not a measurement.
{"formula": "NaHgBi", "space_group": "F-43m", "property": "band gap", "method": {"name": "HSE06, without phonons or spin–orbit coupling, but for the values that name the coupling", "program": "dft", "known_error": "In our tests HSE06 closed several narrow gaps, of up to 0.3 eV, and an optical one of 0.75 eV. A zero can also be false where the real crystal has a lower symmetry."}, "caution": "The crystal's structure or ground state is in some doubt; see the notes after the results.", "structure": {"cell": {"a": 7.067}, "sites": [["Na", "4a", 0, 0, 0], ["Hg", "4b", 0.5, 0.5, 0.5], ["Bi", "4c", 0.25, 0.25, 0.25]], "relaxed_in": "r²SCAN+rVV10", "starting_structure": "a calculated one from the Open Quantum Materials Database"}, "values": {"band_gap_eV": 0.0, "band_gap_with_spin_orbit_eV": 0.0}, "ground_state": {"method": "r²SCAN+rVV10", "program": "dft", "energy_above_hull_meV_per_atom": 75, "band_gap_eV": 0.0, "band_gap_with_spin_orbit_eV": 0.0, "magnetic_order": "none"}, "notes_on_the_results": {"notes": ["The valence and conduction bands overlap, by at least 0.32 eV.", "When HSE06 is made self-consistent with spin–orbit coupling, any gap is still under 0.05 eV.", "The remaining notes are on the crystal's structure and ground state.", "Another structure of this formula, one from OQMD in space group F-43m too but with its atoms arranged differently, lies 75 meV per atom below the crystal."]}, "run_times": {"this_property": ["HSE06 single point (3 atoms, 6×6×6 k-mesh): 15 s on 16 vCPUs (Intel Xeon).", "HSE06+SOC single point (3 atoms, 6×6×6 k-mesh): 61 s on 16 vCPUs (Intel Xeon).", "Together these used 20 vCPU-minutes."]}}